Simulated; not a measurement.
{"formula": "Nb4AlC3", "space_group": "P6_3/mmc", "property": "relaxed structure and ground state", "method": {"name": "SCAN", "program": "VASP 6.6.1", "in_general": "The crystal is relaxed with density functional theory in VASP, a plane-wave PAW code, using SCAN, a meta-GGA functional, with spin. DFT starts from a learned potential's guess (PET-MAD or PET-OMat) where that lies near the starting structure, and from the starting structure too where the guess goes far. A few collinear magnetic orders are tried wherever a moment survives, and the relaxation keeps the starting symmetry unless such an order lowers it. All this is at 0 K, for perfectly ordered crystals, without zero-point energy, spin–orbit coupling, a Hubbard U or long-range dispersion forces. VASP gives the energies, forces and stresses, and our own optimiser moves the atoms and the cell, with the stress corrected for the finite cutoff."}, "values": {"volume_Å3_per_atom": 12.91, "density_g_per_cm3": 6.99, "formation_energy_eV_per_atom": -0.628, "band_gap_eV": 0.0, "magnetic_order": "none"}, "structure": {"cell": {"a": 3.136, "c": 24.241}, "sites": [["Nb", "4e", 0, 0, 0.157], ["Nb", "4f", "1/3", "2/3", 0.0552], ["Al", "2c", "1/3", "2/3", 0.25], ["C", "2a", 0, 0, 0], ["C", "4f", "1/3", "2/3", 0.6084]], "relaxed_in": "SCAN", "starting_structure": "a calculated one from the Materials Project", "before_relaxation": {"space_group": "P6_3/mmc", "cell": {"a": 3.16, "c": 24.365}, "sites": [["Nb", "4e", 0, 0, 0.1572], ["Nb", "4f", "1/3", "2/3", 0.0552], ["Al", "2c", "1/3", "2/3", 0.25], ["C", "2a", 0, 0, 0], ["C", "4f", "1/3", "2/3", 0.6087]]}}, "notes_on_the_results": {"notes": ["Relaxed Nb₄AlC₃: space group P6_3/mmc, 16 atoms in the primitive cell, 12.91 Å³ per atom, 6.99 g/cm³", "Neighbours: Nb1 has 3 C at 2.16 Å, 3 Al at 2.89 Å and 9 Nb (3 at 3.06 and 6 at 3.14 Å). Nb2 has 6 C (3 at 2.22 and 3 at 2.25 Å) and 12 Nb (3 at 3.06, 6 at 3.14 and 3 at 3.23 Å) [NbC₆ octahedron]. Al has 6 Nb at 2.89 Å and 6 Al at 3.14 Å [anticuboctahedron]. C1 has 6 Nb at 2.25 Å. C2 has 6 Nb (3 at 2.16 and 3 at 2.22 Å).", "Formation energy: −0.628 eV per atom, from bcc Nb (space group Im-3m), fcc Al (space group Fm-3m) and graphite (space group P6_3/mmc).", "Magnetism: no moments. No lower state came from starting with parallel spins.", "Band gap (SCAN): none, so it is a metal. Its electrons could fill whole bands, but these overlap the next by at least 1.48 eV. The density of states at the Fermi level, averaged over about 0.1 eV, is 0.28 per eV per atom."]}, "run_times": {"this_calculation": ["VASP, SCAN single point, 4 runs (16 atoms): from 7.8 min (36 k-points, spin-polarised, light settings) to 26 min (338 k-points) on 4 vCPUs (Intel Xeon), summing to 65 min.", "The learned potential PET-OMat, finite-difference Hessian to precondition DFT's relaxation, 2 runs (16 atoms): 11 to 19 s each on 4 vCPUs (AMD EPYC).", "VASP, SCAN relaxation, 2 runs (16 atoms): 15 min (200 k-points, 4 steps) and 18 min (338 k-points, 3 steps) on 16 vCPUs (AMD EPYC).", "VASP, SCAN single point with band energies (16 atoms, 294 k-points, bands at 90 k-points): 11 min on 16 vCPUs (AMD EPYC).", "Together these used 16 vCPU-hours."]}}